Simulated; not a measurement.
{"formula": "CaMoF6", "space_group": "R-3", "property": "relaxed structure and formation energy", "method": {"name": "r²SCAN+U (U = 2.7 eV on Mo)", "program": "dft", "known_error": "On oxides and halides with a U in our tests, it missed measured formation enthalpies by 0.03 eV per atom and volumes by 1% on average. Its competing phases and elements may have used any of our builds. Put on one zero, their energies agreed within 0.13 meV per atom in nine of ten, but about one magnetic run in fifty ended in another state."}, "notes": ["The hull is built from a list of measured and predicted phases of these elements, in the same method. Most of those were relaxed by a learned potential and then loosely by DFT, which in a few left the potential's cell as it was.", "The energies of the metals with a U, and of O₂, F₂ and Cl₂, each have a shift that is fitted to measured formation enthalpies.", "In our tests on fluorides of Cr and Co, the method favoured the metal's higher valence by about 0.2 eV per metal atom, which bears on the energy above the hull.", "The formation energy is relative to fcc Ca, Mo's fitted energy and F₂'s fitted energy.", "Our list of phases has no other structure of this formula, so none was compared.", "The relaxed crystal is itself among the listed phases, one from the Materials Project.", "The gap in r²SCAN+U may be too narrow, but a U on Mo or W can also open a gap in a crystal that is really a metal.", "r²SCAN+U can choose the wrong magnetic order, or give one to a crystal that really has none."], "caution": "Some of these results are doubtful; see the notes after them.", "structure": {"cell": {"a": 5.478, "c": 15.049}, "sites": [["Ca", "3a", 0, 0, 0], ["Mo", "3b", 0, 0, 0.5], ["F", "18f", 0.0274, 0.4022, 0.2448]], "relaxed_in": "r²SCAN+U (U = 2.7 eV on Mo)", "before_relaxation": {"source": "a calculated one from the Materials Project", "space_group": "R-3", "cell": {"a": 5.605, "c": 14.863}, "sites": [["Ca", "3a", 0, 0, 0], ["Mo", "3b", 0, 0, 0.5], ["F", "18f", 0.0282, 0.4179, 0.2451]]}}, "values": {"formation_energy_eV_per_atom": -3.311, "energy_above_hull_meV_per_atom": 0, "band_gap_eV": 1.91, "gap_is_direct": false, "least_direct_gap_eV": 2.02, "density_g_per_cm3": 3.18, "volume_Å3_per_atom": 16.3, "magnetic_order": "ferromagnetic", "kind_of_order_is_decided_in_this_method": false, "net_moment_μB_per_formula_unit": 2.0, "dimensions_of_bonding": 3, "is_polar": false, "nearest_neighbours_Å": {"Mo–F": 1.96, "Ca–F": 2.25}, "neighbours": {"Ca": "6 F at 2.25 Å [CaF₆ octahedron]", "Mo": "6 F at 1.96 Å [MoF₆ octahedron]", "F": "1 Mo at 1.96 Å and 1 Ca at 2.25 Å"}, "lowest_mixture_of_other_formulas": [{"formula": "CaMo2F10", "space_group": "Imm2", "share_of_atoms": 0.812, "formation_energy_eV_per_atom": -3.056, "structure_is_from": "our own calculations"}, {"formula": "CaF2", "space_group": "Fm-3m", "share_of_atoms": 0.188, "formation_energy_eV_per_atom": -4.259, "structure_is_from": "the Materials Project"}], "energy_above_that_mixture_meV_per_atom": -29}, "notes_on_the_results": {"notes": ["DFT reaches this structure both by itself and after a learned potential has taken the relaxation's first steps. No distortion of lower symmetry was looked for, except any that an order of spins or orbitals brings, so the crystal may be unstable against one.", "The lowest orders that were compared lie within 1 meV per magnetic atom of each other, so in this method the crystal would order only below about 10 K, if at all, unless other pairs of spins couple more strongly.", "Through its 6 F, Ca shares corners with 6 Mo. Through its 6 F, Mo shares corners with 6 Ca.", "The magnetic order is undecided, since the lowest states are too close to rank with confidence.", "The gap depends on the order: in r²SCAN+U and on the same k-points, another state, with opposed spins and no net moment, has a gap that is 0.09 eV wider.", "Occupations of the d shells' natural orbitals, out of 1 for each spin, with U = 2.7 eV on Mo: Mo, majority 0.97 × 2, 0.29 × 2, 0.22 and minority 0.26 × 2, 0.18, 0.14 × 2.", "The electrons with a U may settle in several states, and this is the lowest that a search found in this cell.", "The band gap is indirect, from the zone-boundary point k = (0, 0, 1.5) to Γ. Both edges of the gap belong to the majority spin. The least direct gap within one spin lies at a point near k = (0.11, 0.08, 1.11). Here k is in the reciprocal axes of the conventional cell."]}, "run_times": {"relaxation_and_ground_state": ["r²SCAN+U single point, 13 runs (spin-polarised): from 6 s (8 atoms, 4×4×4 k-mesh) to 19 s (8 atoms, 400 k-points) on 4 vCPUs, summing to 1.9 min.", "r²SCAN+U single point, 4 runs (16 atoms, spin-polarised): from 9 s (54 k-points, light settings) to 20 s (200 k-points) on 16 vCPUs (AMD EPYC), summing to 50 s.", "r²SCAN+U search for the lowest filling of the orbitals, 3 runs (8 atoms, spin-polarised, light settings): from 5 s (25 k-points) to 19 s (16 k-points) on 4 vCPUs, summing to 42 s.", "r²SCAN+U relaxation, 4 runs (8 atoms, spin-polarised): from 10 s (81 k-points, 2 steps) to 26 s (4×4×4 k-mesh, 12 steps) on 4 vCPUs, summing to 60 s.", "r²SCAN+U single point (8 atoms, 81 k-points, light settings): 7 s on 4 vCPUs (Intel Xeon).", "r²SCAN+U single point with band energies, 2 runs (8 atoms, 400 k-points, spin-polarised): 8 s (bands at 45 k-points) and 10 s (bands at 88 k-points) on 16 vCPUs (AMD EPYC).", "Together these used 33 vCPU-minutes."]}}